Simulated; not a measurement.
{"material": "Nb₃Ir on 4H-SiC(000-1)", "family": "contacts to silicon carbide", "design": {"semiconductor": "4H-SiC", "face": "(000-1)", "contact": "Nb3Ir"}, "name": "Nb₃Ir on 4H-SiC(000-1)", "semiconductor": "4H-SiC", "semiconductor_face": "(000-1)", "contact": "Nb3Ir", "contact_structure": "relaxed from COD 4124664", "contact_space_group": "Pm-3n", "spin": "none, so any magnetic order is left out", "terminating_element": null, "segregated_element": null, "method": "Periodic cells of alternating semiconductor and contact, each with two interfaces and its own orientation of the contact, which takes the strain. The learned potential PET-MAD chose each cell's endings and arrangement. Our DFT code then relaxed all but the semiconductor's middle in r²SCAN (PAW, 480 eV). A barrier joins r²SCAN's Fermi level to the bulk's HSE06 band edges through the electrostatic potential in that middle, with spin–orbit coupling in the valence edge. It is the named face's, and the interface energy is the mean of that face's and the opposite one's. The interface energy is against the bulk semiconductor and the strained contact, whose strain energy is the learned potential's, at the chemical potentials given, which are in the middle of any range that is left free, and against the pure element for any added atoms. That with no reservoir has each cell at the potentials that favour it least, of those that the two crystals allow. A relaxation has settled once its forces are under 0.12 eV/Å and the next step promises under 0.03 eV, or once they are under 0.35 eV/Å and two steps have gained under 0.03 eV.", "check_against_measurements": {"summary": "This method failed its comparison with measurements on such contacts. Against 8 published barriers of cleanly laid or reacted contacts on bare 6H-SiC, it was 0.39 eV off (root mean square), and 0.18 eV too high on average. Seven more, on oxygen-covered 3C-SiC, were 0.71 eV too low. Over all 15, the difference between two contacts was 0.51 eV off, which is worse than the 0.41 eV of predicting none, and had the right sign in only 12 of 23 pairs that differ by 0.2 eV or more. Most compounds, and interface energies, are unchecked. The calculated gaps are 0.11 to 0.14 eV under the measured ones in Hara's thesis (Kyoto University). So these values are this method's, and aren't known to be a real contact's.", "properties": {}}, "notes": ["with one cell, the barrier is that of the arrangement found, and another search could give a different one", "on this polar face the barrier is rough, as the potential's slope in the semiconductor's middle is followed in a straight line to the face", "every interface is clean and at 0 K; the search lets the outer 3 to 4 Å of each crystal mix, which for a reactive metal can take up most or all of the contact, as that may be only 11 Å thick", "the search is short and can miss the lowest arrangement, and the barriers have no image lowering or band bending", "the k-mesh is shifted to leave out the zone's centre, so states at a band's very edge aren't sampled; a negative barrier means that the Fermi level lies in the band, and its size is rough", "VASP supplied the band edges' small steps from the k-mesh to the true extrema, and the spin–orbit shift", "the search could add or remove outer atoms, so the element that meets the contact needn't be the one that usually ends this face"], "electron_barrier_eV": 1.4, "hole_barrier_eV": 1.74, "hse06_band_gap_eV": 3.14, "interface_energy_J_per_m2": 1.66, "interface_energy_with_no_reservoir_J_per_m2": 2.04, "values_are": "means over the cells", "cells_without_a_result": 0, "barrier_standard_error_eV": 0.27, "barrier_standard_error_is": "from the 0.27 eV by which such a contact's cells usually scatter", "chemical_potentials_against_the_elements_eV": {"Si": -0.36, "C": -0.36, "Nb": -0.33, "Ir": -0.98}, "cells": [{"contact_face": "(210)", "contact_strains_percent": [6.9, 3.5], "area_angstrom2": 65.5, "formula": "C64Ir10Nb32Si71", "electron_barrier_eV": 1.4, "hole_barrier_eV": 1.74, "interface_energy_J_per_m2": 1.66, "rough_electron_barrier_at_the_opposite_face_eV": 0.99, "k_mesh": [6, 2, 1], "largest_force_eV_per_angstrom": 0.091, "relaxation_settled": true, "thickest_mixed_layer_angstrom": 0.0, "contact_atoms": 42, "contact_atoms_over_3.6_angstrom_from_the_semiconductors": 25, "structure_from_the_learned_potential": {"lattice_angstrom": [[4.614, 2.664, 0.0], [-6.152, 10.655, 0.0], [-1.127, 1.153, 33.269]], "species": ["Nb", "Nb", "Nb", "Ir", "Nb", "Nb", "Ir", "Nb", "Ir", "Nb", "Nb", "Nb", "Nb", "Nb", "Nb", "Si", "Si", "Si", "Si", "Si", "Si", "Si", "Si", "C", "C", "C", "C", "C", "C", "C", "C", "Si", "Si", "Si", "Si", "Si", "Si", "Si", "Si", "C", "C", "C", "C", "C", "C", "C", "C", "Si", "Si", "Si", "Si", "Si", "Si", "Si", "Si", "C", "C", "C", "C", "C", "C", "C", "C", "Si", "Si", "Si", "Si", "Si", "Si", "Si", "Si", "C", "C", "C", "C", "C", "C", "C", "C", "Si", "Si", "Si", "Si", "Si", "Si", "Si", "Si", "C", "C", "C", "C", "C", "C", "C", "C", "Si", "Si", "Si", "Si", "Si", "Si", "Si", "Si", "C", "C", "C", "C", "C", "C", "C", "C", "Si", "Si", "Si", "Si", "Si", "Si", "Si", "Si", "C", "C", "C", "C", "C", "C", "C", "C", "Si", "Si", "Si", "Si", "Si", "Si", "Si", "Si", "C", "C", "C", "C", "C", "C", "C", "C", "Si", "Si", "Si", "Si", "Si", "Si", "Si", "Nb", "Ir", "Ir", "Nb", "Nb", "Nb", "Nb", "Nb", "Nb", "Ir", "Nb", "Nb", "Ir", "Nb", "Nb", "Nb", "Nb", "Ir", "Nb", "Nb", "Ir", "Nb", "Nb", "Nb", "Nb", "Ir", "Nb"], "cartesian_positions_angstrom": [[-0.911, 8.987, -14.901], [-0.406, 5.756, -14.84], [-3.254, 7.724, -14.796], [1.264, 3.079, -14.784], [-3.513, 10.989, -14.742], [-0.339, 0.619, -14.55], [-2.896, 5.068, -14.151], [-1.043, 11.616, -12.945], [-2.78, 9.535, -12.749], [-0.176, 3.518, -12.615], [1.552, 0.986, -12.414], [2.933, 3.561, -12.406], [-1.507, 6.414, -12.325], [0.072, 8.906, -12.275], [1.439, 6.174, -12.277], [-2.997, 10.6, -10.46], [-1.534, 13.271, -10.447], [-4.571, 8.073, -10.403], [1.495, 2.664, -10.378], [3.073, 5.307, -10.352], [-3.073, 5.346, -10.324], [-0.041, 5.302, -10.338], [-1.567, 8.057, -10.327], [-4.598, 11.518, -9.835], [3.07, 3.522, -9.797], [0.003, 8.927, -9.761], [1.522, 6.204, -9.761], [-1.524, 11.542, -9.762], [-1.539, 6.242, -9.743], [-0.027, 3.537, -9.743], [-3.074, 8.905, -9.672], [-4.605, 11.528, -7.917], [3.079, 3.538, -7.891], [-1.533, 11.544, -7.874], [-0.001, 8.904, -7.867], [1.533, 6.217, -7.864], [-1.538, 6.233, -7.851], [-0.006, 3.546, -7.852], [-3.076, 8.893, -7.818], [0.005, 1.762, -7.281], [-3.081, 12.425, -7.275], [1.541, 4.436, -7.269], [0.003, 7.117, -7.258], [-1.541, 4.445, -7.258], [-4.622, 9.777, -7.248], [-3.075, 7.108, -7.238], [-1.532, 9.778, -7.237], [-3.079, 12.429, -5.361], [0.002, 1.77, -5.362], [-1.534, 9.773, -5.342], [-4.619, 9.774, -5.349], [0.002, 7.109, -5.348], [-3.076, 7.105, -5.34], [1.541, 4.439, -5.355], [-1.538, 4.442, -5.349], [-1.541, 11.548, -4.723], [1.537, 0.892, -4.725], [0.001, 8.881, -4.719], [-3.078, 8.884, -4.724], [1.538, 6.215, -4.728], [-1.535, 6.217, -4.724], [3.077, 3.55, -4.733], [0.001, 3.549, -4.734], [-1.538, 11.543, -2.832], [1.538, 0.888, -2.832], [0.0, 8.879, -2.832], [-3.076, 8.879, -2.832], [1.538, 6.215, -2.832], [-1.538, 6.215, -2.832], [3.076, 3.552, -2.832], [0.0, 3.552, -2.832], [0.0, 10.655, -2.209], [-3.076, 10.655, -2.209], [-3.076, 5.327, -2.209], [-1.538, 7.991, -2.209], [-1.538, 2.664, -2.209], [0.0, 5.327, -2.209], [0.0, 0.0, -2.209], [1.538, 2.664, -2.209], [0.0, 10.655, -0.315], [-3.076, 10.655, -0.315], [-3.076, 5.327, -0.315], [-1.538, 7.991, -0.315], [-1.538, 2.664, -0.315], [0.0, 5.327, -0.315], [0.0, 0.0, -0.315], [1.538, 2.664, -0.315], [-1.538, 11.543, 0.315], [1.538, 0.888, 0.315], [0.0, 8.879, 0.315], [-3.076, 8.879, 0.315], [1.538, 6.215, 0.315], [-1.538, 6.215, 0.315], [3.076, 3.552, 0.315], [0.0, 3.552, 0.315], [-1.538, 11.543, 2.203], [1.538, 0.888, 2.203], [0.0, 8.879, 2.203], [-3.076, 8.879, 2.203], [1.538, 6.215, 2.203], [-1.538, 6.215, 2.203], [3.076, 3.552, 2.203], [0.0, 3.552, 2.203], [-3.076, 12.431, 2.826], [0.0, 1.776, 2.826], [-1.538, 9.767, 2.826], [-4.614, 9.767, 2.826], [0.0, 7.103, 2.826], [-3.076, 7.103, 2.826], [1.538, 4.44, 2.826], [-1.538, 4.44, 2.826], [-3.08, 12.431, 4.716], [-0.004, 1.779, 4.716], [-1.54, 9.754, 4.729], [-4.617, 9.751, 4.72], [0.005, 7.115, 4.719], [-3.076, 7.1, 4.729], [1.54, 4.45, 4.709], [-1.529, 4.445, 4.72], [-1.551, 11.529, 5.35], [1.531, 0.88, 5.333], [0.004, 8.879, 5.379], [-3.08, 8.867, 5.374], [1.54, 6.225, 5.344], [-1.522, 6.219, 5.356], [3.062, 3.56, 5.353], [0.017, 3.559, 5.354], [-4.637, 11.515, 7.201], [1.557, 6.246, 7.222], [-1.498, 6.22, 7.241], [3.049, 3.572, 7.24], [-1.563, 11.507, 7.237], [0.036, 3.561, 7.239], [-3.115, 8.841, 7.282], [0.012, 8.908, 7.294], [4.564, 2.655, 7.779], [-1.518, 2.712, 7.82], [-3.031, 5.35, 7.853], [-3.127, 10.624, 7.863], [-1.527, 7.977, 7.885], [1.539, 2.61, 7.879], [-0.039, 10.658, 7.923], [0.051, 5.344, 7.898], [4.411, 2.524, 9.619], [-1.44, 3.179, 9.646], [-2.734, 5.183, 9.728], [-1.399, 8.106, 9.756], [-3.372, 10.532, 9.77], [1.678, 2.336, 9.775], [-0.039, 5.193, 9.828], [-0.556, 10.89, 10.104], [3.026, 3.986, 10.953], [-1.342, 6.381, 11.457], [0.385, 8.846, 11.484], [-2.741, 8.972, 11.726], [0.389, 3.378, 11.696], [-5.254, 10.894, 11.853], [-2.91, 12.105, 11.877], [1.648, 6.356, 12.043], [-0.737, 10.875, 13.016], [2.926, 4.358, 13.48], [-0.327, 4.662, 13.878], [1.289, 1.986, 14.015], [-2.895, 6.589, 13.96], [-0.62, 7.899, 13.958], [-3.3, 9.923, 14.085], [-1.97, 12.94, 14.657], [1.738, 6.487, 15.014], [-0.718, 10.782, 15.634], [-4.007, 11.099, 16.242], [-2.446, 8.343, 16.184], [-0.508, 2.419, 16.204], [1.764, 3.76, 16.183], [-0.864, 5.67, 16.211], [0.484, 8.583, 16.626], [-1.993, 12.853, 17.405], [1.717, 6.526, 17.918]]}, "structure_relaxed_in_r2scan": {"lattice_angstrom": [[4.614, 2.664, 0.0], [-6.152, 10.655, 0.0], [-1.235, 1.335, 33.233]], "species": ["Nb", "Nb", "Nb", "Ir", "Nb", "Nb", "Ir", "Nb", "Ir", "Nb", "Nb", "Nb", "Nb", "Nb", "Nb", "Si", "Si", "Si", "Si", "Si", "Si", "Si", "Si", "C", "C", "C", "C", "C", "C", "C", "C", "Si", "Si", "Si", "Si", "Si", "Si", "Si", "Si", "C", "C", "C", "C", "C", "C", "C", "C", "Si", "Si", "Si", "Si", "Si", "Si", "Si", "Si", "C", "C", "C", "C", "C", "C", "C", "C", "Si", "Si", "Si", "Si", "Si", "Si", "Si", "Si", "C", "C", "C", "C", "C", "C", "C", "C", "Si", "Si", "Si", "Si", "Si", "Si", "Si", "Si", "C", "C", "C", "C", "C", "C", "C", "C", "Si", "Si", "Si", "Si", "Si", "Si", "Si", "Si", "C", "C", "C", "C", "C", "C", "C", "C", "Si", "Si", "Si", "Si", "Si", "Si", "Si", "Si", "C", "C", "C", "C", "C", "C", "C", "C", "Si", "Si", "Si", "Si", "Si", "Si", "Si", "Si", "C", "C", "C", "C", "C", "C", "C", "C", "Si", "Si", "Si", "Si", "Si", "Si", "Si", "Nb", "Ir", "Ir", "Nb", "Nb", "Nb", "Nb", "Nb", "Nb", "Ir", "Nb", "Nb", "Ir", "Nb", "Nb", "Nb", "Nb", "Ir", "Nb", "Nb", "Ir", "Nb", "Nb", "Nb", "Nb", "Ir", "Nb"], "cartesian_positions_angstrom": [[-0.863, 8.896, -14.877], [-0.306, 5.62, -14.837], [-3.178, 7.575, -14.872], [1.306, 2.93, -14.804], [-3.423, 10.846, -14.709], [-0.301, 0.483, -14.547], [-2.837, 5.001, -14.153], [-0.946, 11.534, -13.033], [-2.676, 9.132, -12.641], [-0.192, 3.431, -12.683], [1.656, 0.894, -12.389], [2.91, 3.485, -12.383], [-1.479, 6.338, -12.332], [0.17, 9.012, -12.267], [1.427, 6.144, -12.272], [-2.973, 10.583, -10.451], [-1.535, 13.226, -10.464], [-4.567, 8.104, -10.38], [1.478, 2.643, -10.405], [3.08, 5.289, -10.384], [-3.067, 5.334, -10.346], [-0.046, 5.27, -10.368], [-1.592, 8.09, -10.384], [-4.6, 11.495, -9.838], [3.068, 3.503, -9.807], [0.002, 8.928, -9.776], [1.525, 6.183, -9.778], [-1.528, 11.524, -9.715], [-1.532, 6.251, -9.771], [-0.029, 3.519, -9.73], [-3.073, 8.905, -9.627], [-4.603, 11.518, -7.921], [3.078, 3.527, -7.905], [-1.534, 11.536, -7.852], [0.004, 8.899, -7.878], [1.532, 6.208, -7.885], [-1.534, 6.232, -7.874], [-0.007, 3.535, -7.856], [-3.07, 8.89, -7.798], [0.003, 1.752, -7.277], [-3.084, 12.42, -7.261], [1.542, 4.429, -7.269], [0.006, 7.11, -7.262], [-1.543, 4.441, -7.266], [-4.62, 9.772, -7.227], [-3.069, 7.099, -7.232], [-1.523, 9.77, -7.215], [-3.083, 12.428, -5.36], [0.002, 1.764, -5.366], [-1.528, 9.768, -5.335], [-4.619, 9.773, -5.343], [0.004, 7.104, -5.357], [-3.072, 7.098, -5.342], [1.541, 4.434, -5.363], [-1.538, 4.439, -5.36], [-1.543, 11.545, -4.717], [1.537, 0.889, -4.718], [0.006, 8.874, -4.714], [-3.076, 8.879, -4.719], [1.541, 6.211, -4.73], [-1.532, 6.212, -4.723], [3.076, 3.549, -4.728], [0.001, 3.544, -4.735], [-1.538, 11.543, -2.832], [1.538, 0.888, -2.832], [0.0, 8.879, -2.832], [-3.076, 8.879, -2.832], [1.538, 6.215, -2.832], [-1.538, 6.215, -2.832], [3.076, 3.552, -2.832], [0.0, 3.552, -2.832], [0.0, 10.655, -2.209], [-3.076, 10.655, -2.209], [-3.076, 5.327, -2.209], [-1.538, 7.991, -2.209], [-1.538, 2.664, -2.209], [0.0, 5.327, -2.209], [0.0, 0.0, -2.209], [1.538, 2.664, -2.209], [0.0, 10.655, -0.315], [-3.076, 10.655, -0.315], [-3.076, 5.327, -0.315], [-1.538, 7.991, -0.315], [-1.538, 2.664, -0.315], [0.0, 5.327, -0.315], [0.0, 0.0, -0.315], [1.538, 2.664, -0.315], [-1.538, 11.543, 0.315], [1.538, 0.888, 0.315], [0.0, 8.879, 0.315], [-3.076, 8.879, 0.315], [1.538, 6.215, 0.315], [-1.538, 6.215, 0.315], [3.076, 3.552, 0.315], [0.0, 3.552, 0.315], [-1.538, 11.543, 2.203], [1.538, 0.888, 2.203], [0.0, 8.879, 2.203], [-3.076, 8.879, 2.203], [1.538, 6.215, 2.203], [-1.538, 6.215, 2.203], [3.076, 3.552, 2.203], [0.0, 3.552, 2.203], [-3.076, 12.431, 2.826], [0.0, 1.776, 2.826], [-1.538, 9.767, 2.826], [-4.614, 9.767, 2.826], [0.0, 7.103, 2.826], [-3.076, 7.103, 2.826], [1.538, 4.44, 2.826], [-1.538, 4.44, 2.826], [-3.08, 12.433, 4.719], [-0.003, 1.779, 4.721], [-1.54, 9.758, 4.728], [-4.617, 9.756, 4.722], [0.003, 7.113, 4.721], [-3.077, 7.102, 4.73], [1.539, 4.449, 4.714], [-1.53, 4.444, 4.724], [-1.552, 11.534, 5.34], [1.532, 0.884, 5.335], [0.004, 8.877, 5.369], [-3.077, 8.872, 5.363], [1.538, 6.224, 5.341], [-1.525, 6.218, 5.353], [3.064, 3.562, 5.353], [0.016, 3.558, 5.356], [-4.631, 11.525, 7.207], [1.554, 6.25, 7.224], [-1.507, 6.224, 7.242], [3.055, 3.576, 7.247], [-1.555, 11.511, 7.231], [0.031, 3.567, 7.249], [-3.111, 8.85, 7.27], [0.009, 8.909, 7.286], [4.575, 2.656, 7.778], [-1.525, 2.717, 7.827], [-3.036, 5.349, 7.862], [-3.123, 10.632, 7.854], [-1.529, 7.984, 7.871], [1.546, 2.623, 7.885], [-0.033, 10.662, 7.887], [0.043, 5.351, 7.898], [4.49, 2.514, 9.614], [-1.49, 3.136, 9.663], [-2.8, 5.216, 9.744], [-1.454, 8.095, 9.74], [-3.319, 10.557, 9.751], [1.712, 2.427, 9.783], [-0.03, 5.23, 9.815], [-0.482, 10.835, 10.078], [3.136, 3.954, 10.98], [-1.364, 6.357, 11.424], [0.304, 8.834, 11.539], [-2.807, 8.926, 11.687], [0.373, 3.437, 11.654], [-5.174, 10.888, 11.827], [-2.818, 12.08, 11.835], [1.651, 6.273, 11.94], [-0.72, 10.833, 13.008], [2.866, 4.329, 13.501], [-0.369, 4.675, 13.869], [1.257, 1.97, 14.018], [-2.902, 6.577, 13.974], [-0.606, 7.869, 13.951], [-3.345, 9.94, 14.068], [-1.992, 12.94, 14.603], [1.726, 6.496, 15.039], [-0.753, 10.802, 15.601], [-4.045, 11.161, 16.234], [-2.475, 8.424, 16.159], [-0.529, 2.459, 16.184], [1.749, 3.781, 16.172], [-0.874, 5.709, 16.196], [0.426, 8.655, 16.584], [-2.034, 12.912, 17.342], [1.646, 6.605, 17.87]]}}], "notes_on_the_results": {"notes": ["the search could add or remove atoms at the chemical potentials given, as if from a reservoir, and the interface energy includes what that gained; had the two crystals been their only source, with pure elements left over, the same cells would give 2.04 J/m², or less if those elements reacted in turn"]}, "run_times": ["structure search with the learned potential PET-MAD (177 atoms): 615 s on 16 vCPUs (Intel Xeon).", "r²SCAN relaxation in our DFT code (177 atoms): 456 s on 16 vCPUs (AMD EPYC).", "r²SCAN single point in our DFT code (177 atoms): 593 s on 16 vCPUs (AMD EPYC)."]}